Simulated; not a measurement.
{"formula": "Mg2MoO4(SeO3)", "space_group": "P2_1", "property": "Pockels effect", "method": {"name": "r²SCAN perturbation theory for χ⁽²⁾, the Raman tensors, the Born charges and the vibrations at Γ, in a clamped cell at 0 K and at low optical frequency", "program": "The DFT code, with our own scripts for combining those by Veithen, Gonze and Ghosez's formula", "known_error": "In our tests on ten bulk crystals with gaps over 1.5 eV in r²SCAN, a main entry was typically 16% from the measured one and 0.6 to 1.3 times it, but three or four times off against films of AlN and GaN, and other entries were rougher."}, "notes": ["r is in Voigt's notation, with x along a, y along b and z normal to both. Symmetry gives the entries that aren't listed, and all change sign in the inverted crystal.", "Each largest value is over all polarisations of the light and directions of the field. The field's sense, which isn't given, is the one that makes r positive, and its parts' signs follow that.", "A field E changes the refractive index n by −n³rE/2.", "The electrons' and the ions' parts are given for the six largest entries only.", "The remaining notes are on the crystal's structure and ground state.", "In a wide-gap oxide of Ti, V, Nb, Ta, Mo or W, the gap in r²SCAN is typically 0 to 15% below the measured edge of absorption, by our tests."], "values": {"largest_r_pm_per_V": 1.87, "largest_n3r_pm_per_V": 10.2, "largest_n3r_over_the_permittivity_along_the_field_pm_per_V": 1.5, "of_the_largest_r": {"light_polarised": "at θ = 46° from z and φ = 0° from x", "field": "along b", "electrons_part_pm_per_V": 0.22, "ions_part_pm_per_V": 1.64, "clamped_permittivity_along_the_field": 6.82, "vibrations_that_give_most": [{"frequency_cm-1": 119, "part_pm_per_V": 0.53, "kinetic_energy": "49% on O, 24% on Mo and 19% on Se"}, {"frequency_cm-1": 337, "part_pm_per_V": 0.45, "kinetic_energy": "65% on O and 29% on Mg"}, {"frequency_cm-1": 132, "part_pm_per_V": 0.38, "kinetic_energy": "47% on Se and 40% on O"}]}, "r_pm_per_V": {"r52": -0.94, "r12": -0.94, "r32": -0.9, "r61": -0.85, "r41": -0.58, "r63": -0.44, "r22": 0.16, "r43": -0.05}, "electrons_parts_pm_per_V": {"r52": 0.02, "r12": -0.35, "r32": -0.12, "r61": -0.35, "r41": 0.02, "r63": 0.01}, "ions_parts_pm_per_V": {"r52": -0.96, "r12": -0.59, "r32": -0.78, "r61": -0.5, "r41": -0.6, "r63": -0.45}, "refractive_indices_for_light_polarised": {"at θ = 54° from z and φ = 180° from x": 1.741, "along b": 1.748, "at θ = 36° from z and φ = 0° from x": 1.762}}, "structure": {"cell": {"a": 5.259, "b": 8.415, "c": 6.943, "beta": 97.98}, "sites": [["Mg", "2a", 0.0386, 0, 0.2677], ["Mg", "2a", 0.4356, 0.8242, 0.0109], ["Mo", "2a", 0.4168, 0.3283, 0.4861], ["Se", "2a", 0.0391, 0.1293, 0.8781], ["O", "2a", 0.1604, 0.6592, 0.949], ["O", "2a", 0.1888, 0.3107, 0.8736], ["O", "2a", 0.1999, 0.4781, 0.5301], ["O", "2a", 0.254, 0.1461, 0.4573], ["O", "2a", 0.2651, 0.0346, 0.0375], ["O", "2a", 0.3276, 0.8202, 0.3106], ["O", "2a", 0.4693, 0.8696, 0.7339]], "relaxed_in": "r²SCAN", "starting_structure": "a guess, made by putting other elements into another crystal's structure, and relaxing or resizing it with learned potentials"}, "ground_state": {"method": "r²SCAN", "program": "dft", "energy_above_hull_meV_per_atom": 5, "magnetic_order": "none"}, "notes_on_the_results": {"notes": ["The electrons' response keeps r²SCAN's own gap, which is about 4.4 eV on its k-mesh, though a mesh can miss the band edges. The cell is clamped, as above its acoustic resonances, so the part that a piezoelectric strain adds is left out.", "The product n³r is largest for about the same light and field as r.", "The ratio of n³r to the clamped permittivity along the field is largest for about the same light and field as r."]}, "run_times": {"this_property": ["r²SCAN DFPT Raman tensors and χ⁽²⁾ with their ground state (22 atoms, 18 k-points, 36-point k-mesh for the density and further k-points of its own for the field's response): 72 s on 16 vCPUs (AMD EPYC).", "r²SCAN DFPT Γ-point phonons, permittivity and Born charges with their ground state (22 atoms, 36 k-points, further k-points of its own for the field's response): 1.7 min on 16 vCPUs (Intel Xeon).", "Together these used 47 vCPU-minutes."]}}